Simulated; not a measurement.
{"formula": "HfO2", "space_group": "Pnma", "property": "point defect", "of": {"defect": "N on O's site", "site": ["O", "4c", 0.4775, 0.25, 0.8404]}, "method": {"name": "HSE06 supercell at one k-point, with the atoms held where r²SCAN left them after a search in PBEsol, and corrected for its size", "program": "VASP 6.6.1, with our DFT code for the band gap and the permittivities, and pydefect 0.10.1 for the correction"}, "notes": ["The remaining notes are on the crystal's structure and ground state.", "The gap in r²SCAN is typically 20 to 30% too narrow, by our tests."], "caution": "Some of these results are doubtful; see the notes after them.", "values": {"host_band_gap_eV": 4.98, "stable_charges": [3, 1, -1], "further_charges_may_be_stable": true, "transition_levels": [{"charges": "+3/+1", "above_valence_band_eV": 1.52, "below_conduction_band_eV": 3.46}, {"charges": "+1/-1", "above_valence_band_eV": 1.8, "below_conduction_band_eV": 3.17}]}, "structure": {"cell": {"a": 5.541, "b": 3.317, "c": 6.468}, "sites": [["Hf", "4c", 0.2479, 0.25, 0.109], ["O", "4c", 0.3602, 0.25, 0.4244], ["O", "4c", 0.4775, 0.25, 0.8404]], "relaxed_in": "r²SCAN", "starting_structure": "a calculated one from the Materials Project"}, "ground_state": {"method": "r²SCAN", "program": "our DFT code", "energy_above_hull_meV_per_atom": 116, "magnetic_order": "none"}, "notes_on_the_results": {"notes": ["Charges from +3 to −1 were calculated, in a supercell of 96 atoms whose images lie 10.8 Å apart. There, at one mean-value k-point, away from Γ, VASP relaxed 18 defect structures with PBEsol, and then, with r²SCAN, the best at each charge that the defect held. A relaxation stops, often at its first step in the second functional, once it is predicted to gain under 4 meV more in the first or 8 meV in the second, and that gain is counted. One that runs out of steps may have up to 50 meV left. The size correction (after Kumagai and Oba) uses a static permittivity of 25 to 27 by axis. Of two sites it is on the one that is lowest at a charge of −1, by 0.22 eV in PBEsol. Its other charges were started only there, and on another site its levels may differ.", "VASP then ran HSE06 on five of the defect's structures and on the perfect cell, with the atoms held. Those are the states that were stable in r²SCAN or might become so, and the hybrid hasn't tested any other charge. The valence-band top is the perfect cell's highest level, moved by r²SCAN's step from its k-point to the true top, and the gap of 5.0 eV is HSE06's by our DFT code. These values leave out spin–orbit coupling, which narrows the ground state's gap by 0.05 eV.", "As the Fermi level rises through the gap, the defect's charge goes from +3 to +1, then −1. (+3/+1) lies 1.52 eV above the valence-band top and 3.46 eV below the conduction-band bottom. It takes more than one electron at once (negative U), and there the charge +2 lies 0.14 eV higher. (+1/−1) lies 1.80 eV above the valence-band top and 3.17 eV below the conduction-band bottom. It takes more than one electron at once, but there the charge 0 lies 0.02 eV higher, so near that a negative U isn't shown.", "Counting from the valence-band top, the study from r²SCAN's energies, in the same gap, has (+3/+2) at 1.36 eV; (+2/+1) at 1.38 eV; (+1/0) at 1.52 eV; (0/−1) at 1.84 eV.", "At a charge of −1, it has 5 Hf at 2.12 to 2.44 Å and 5 O at 2.57 to 2.69 Å, where O had 5 Hf at 2.15 to 2.56 Å and 5 O at 2.55 to 2.61 Å. At a charge of +1, it has 5 O at 1.53 to 2.79 Å and 4 Hf at 2.35 to 2.46 Å, where O had 5 Hf at 2.15 to 2.56 Å and 5 O at 2.55 to 2.61 Å (of which 1 Hf is now 2.40 Å away), and one O atom has moved 0.8 Å towards the defect's site. At a charge of +3, it has 4 O at 1.45 to 2.69 Å and 2 Hf at 2.49 Å, where O had 5 Hf at 2.15 to 2.56 Å and 5 O at 2.55 to 2.61 Å (of which 3 Hf are now 2.49 to 2.86 Å away and 1 O is now 2.99 Å away), and lies 0.5 Å off the site, and 2 O atoms have moved 0.7 to 0.8 Å towards the defect's site.", "No charge more positive than +3 was calculated, though it may reach one, so a level may be missing. Only the nearest neighbours are listed, so longer bonds may be left out.", "HSE06 often makes so wide a gap too narrow, by a few tenths of an eV or, in the widest, by over 2 eV, so levels may lie further from one edge or both than is given, and one just inside the true gap may be missed.", "The remaining notes are on the crystal's structure and ground state.", "The crystal lies 116 meV per atom above another structure of this formula, a measured one (COD 1528988) in space group P2_1/c."], "on_the_method": {"known_error": "Only two deep acceptors' levels were checked, which were 0.06 and 0.13 eV deeper than measured."}}, "run_times": {"this_property": ["Our DFT code, r²SCAN single point (12 atoms, 72 k-points): 4 s on 4 vCPUs (Intel Xeon 6975P-C).", "Our DFT code, HSE06 single point (12 atoms, 54 k-points): 21 s on 16 vCPUs (AMD EPYC).", "Our DFT code, r²SCAN single point with band energies (12 atoms, 250 k-points, bands at 4 k-points): 8 s on 4 vCPUs (AMD EPYC 9R45).", "Our DFT code, r²SCAN DFPT Γ-point phonons, permittivity and Born charges with their ground state (12 atoms, 72 k-points, further k-points of its own for the field's response): 21 s on 16 vCPUs (AMD EPYC).", "pydefect, finite-size charge corrections, 23 runs: 1 to 3 s each on 4 vCPUs, summing to 48 s.", "Its runs, timed or not, include those on the perfect crystal, and the semilocal search for the defect's structures."]}}